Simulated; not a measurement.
{"formula": "Ag5VO4F2", "space_group": "Amm2", "property": "spin–orbit splittings at the band edges", "method": {"name": "r²SCAN with spin–orbit coupling", "program": "dft", "known_error": "In our tests on 11 semiconductors with no atom heavier than tellurium, r²SCAN's split-off energies were typically 5% under the measured ones (in Carrier and Wei, arXiv:cond-mat/0403409), while its gaps are usually too narrow, and its spin splittings have had only one test against measurement (Sakano et al., arXiv:1205.3005)."}, "notes": ["The bands, and so the gap, were made self-consistent with spin–orbit coupling, with no atom moved.", "Coordinates of k are in the reciprocal axes of the conventional cell.", "The remaining notes are on the crystal's structure and ground state.", "r²SCAN puts Cu's and Ag's filled d levels too high, so such a compound's gap is typically 0.8 to 1.5 eV too narrow, and can close."], "caution": "Some of these results are doubtful; see the notes after them.", "values": {"r²SCAN_gap_without_the_coupling_eV": 1.02, "r²SCAN_gap_with_the_coupling_eV": 1.0, "valence_top_at": "near k = (0.46, 0.48, 0.51)", "conduction_bottom_at": "Γ", "valence_spin_splitting_meV": 16, "valence_spin_splitting_coefficient_α_eV_Å": 0.22, "conduction_spin_splitting_meV": 0, "conduction_spin_splitting_coefficient_α_eV_Å": 0.05}, "structure": {"cell": {"a": 6.962, "b": 8.994, "c": 5.486}, "sites": [["Ag", "2a", 0, 0, 0], ["Ag", "8f", 0.2508, 0.1645, 0.3723], ["V", "2b", 0.5, 0, 0.8457], ["O", "4c", 0.3033, 0, 0.0364], ["O", "4e", 0.5, 0.1568, 0.6656], ["F", "4d", 0, 0.1875, 0.6635]], "relaxed_in": "r²SCAN", "starting_structure": "a calculated one from the Alexandria database"}, "ground_state": {"method": "r²SCAN", "program": "dft", "energy_above_hull_meV_per_atom": 24, "magnetic_order": "none"}, "notes_on_the_results": {"notes": ["r²SCAN's gap with the coupling, 1.00 eV, is well under HSE06's with spin–orbit coupling, 1.97, which can make the spin splittings many times too large.", "Without the coupling, neither edge is a threefold level that lies clear of the other bands, so no split-off energy is given.", "Spins at the valence edge: the band's two branches lie 16 meV apart. The edge lies 0.040 Å⁻¹ from the zone-boundary point k = (0.5, 0.5, 0.5), where time reversal makes them meet, and 4.8 meV higher than the band there. Near that point they part by 2αk, with a linear coefficient α of 0.22 eV Å along [1 0 0], 0.06 roughly along [0 1 3], and next to nothing at right angles to both. The spins keep mostly to one axis, along [0 3 1]. Their component along it makes up 94% of their squared length, with each direction of k weighted by its splitting squared. Rashba's pattern makes up 61% of the spins' squared length, with the same weights.", "Spins at the conduction edge: the band's two branches lie within 1 meV of each other. Near Γ they part by 2αk, with a linear coefficient α of 0.05 eV Å along [1 0 0], under 0.05 along [0 1 0], and next to nothing at right angles to both. The spins mix Rashba's pattern with Dresselhaus's. Their component along any one axis makes up at most 88% of their squared length, with each direction of k weighted by its splitting squared. Rashba's pattern makes up 83% of the spins' squared length, with the same weights."]}, "run_times": {"this_property": ["r²SCAN+SOC single point with band energies (12 atoms, 60 k-points, with a search for the band edges over many further k-points): 37 s on 16 vCPUs (AMD EPYC)."]}}